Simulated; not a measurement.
{"formula": "LaBrCl2", "space_group": "P2_1/m", "property": "refractive index and optical absorption", "method": {"name": "r²SCAN+rVV10 by independent particles, moved to HSE06's gap, without excitons, local fields, phonons or spin–orbit coupling", "program": "dft", "known_error": "In our tests on 54 crystals with direct gaps over 1.2 eV, it missed the refractive index measured below the gap by 3% on average, while Abbe numbers were about a quarter too high, and absorption near the edge was often only half the measured."}, "notes": ["r²SCAN+rVV10 misplaces the f levels of La, so the transitions from or to them are unreliable.", "The onsets rest on HSE06's gap, which is too narrow in such halides, and leave out excitons, which lower a real edge and so take back part of that error. In our tests on five, that gap lay from 1.5 eV under the measured edge of absorption to 0.3 above it.", "The remaining notes are on the crystal's structure and ground state.", "The gap of a halide in r²SCAN+rVV10 is typically 25 to 35% too narrow, by our tests."], "caution": "Some of these results are doubtful; see the notes after them.", "structure": {"cell": {"a": 7.367, "b": 4.414, "c": 7.659, "beta": 117.27}, "sites": [["La", "2e", 0.1694, 0.25, 0.3351], ["Br", "2e", 0.7791, 0.25, 0.9233], ["Cl", "2e", 0.1052, 0.25, 0.6884], ["Cl", "2e", 0.5968, 0.25, 0.4019]], "relaxed_in": "r²SCAN+rVV10", "starting_structure": "a calculated one from the Open Quantum Materials Database"}, "values": {"refractive_index_at_long_wavelengths": 1.93, "electronic_permittivity": 3.74, "refractive_index_at_589_nm": 1.97, "refractive_index_at_589_nm_by_polarisation": {"along a": 1.94, "perpendicular to the ab plane": 1.98, "along b": 2.0}, "birefringence_at_long_wavelengths": 0.052, "birefringence_at_589_nm": 0.057, "abbe_number": 33, "onset_of_direct_absorption_at_1_per_μm_eV": 5.26, "onset_above_band_gap_eV": 0.11, "onset_of_direct_absorption_at_10_per_μm_eV": 5.38, "direct_absorption_at_589_nm_per_μm": 0, "efficiency_of_an_ideal_solar_cell_0.5_μm_thick_by_direct_absorption_percent": 0.0}, "ground_state": {"method": "r²SCAN+rVV10", "program": "dft", "energy_above_hull_meV_per_atom": 0, "magnetic_order": "none"}, "notes_on_the_results": {"notes": ["Every transition is moved up by 1.17 eV, which makes the least direct gap 5.15 eV, as in HSE06. That is also its band gap.", "The transition across r²SCAN+rVV10's least direct gap, at Γ, is forbidden or nearly so: its Kane energy 2|p|²/m is under 0.01 eV. The first transition at that point whose mean Kane energy is 1 eV or more lies 1.72 eV higher.", "The polarisations' onsets lie close together: their spread, from where one reaches 1 per μm to where all do, is 0.07 eV.", "Up to 12 eV, the mean ε₂, smoothed by 0.1 eV, has peaks of 1.8 at 5.6 eV and 7.3 at 8.3 eV.", "Spin–orbit coupling, which is left out, narrows the least direct gap by 0.11 eV, and may move the onsets by as much."]}, "run_times": {"this_property": ["HSE06 single point with band energies (8 atoms, 30 k-points, bands at 7 k-points): 11 s on 16 vCPUs (AMD EPYC).", "r²SCAN+rVV10 single point with independent-particle optics (8 atoms, 80 k-points, 20-point k-mesh for the optics, 96 bands, k·p interpolation between the k-points): 33 s on 4 vCPUs (AMD EPYC).", "r²SCAN+rVV10 single point with independent-particle optics (8 atoms, 80 k-points, 1 k-point for the optics, 44 empty bands): 14 s on 4 vCPUs (AMD EPYC).", "Together these used 6.1 vCPU-minutes."]}}